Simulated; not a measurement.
{"formula": "Sr2NiPd4As3", "space_group": "P-4m2", "property": "relaxed structure and formation energy", "method": {"name": "r²SCAN", "program": "dft", "known_error": "On magnetic metals in our tests, it missed measured formation enthalpies by 0.08 eV per atom and volumes by 2% on average. Its competing phases and elements may have used any of our builds. Put on one zero, their energies agreed within 0.13 meV per atom in nine of ten, but about one magnetic run in fifty ended in another state."}, "notes": ["A learned potential took the relaxation's first steps, and DFT finished it. No distortion of lower symmetry was looked for, except any that an order of spins or orbitals brings, so the crystal may be unstable against one.", "The hull is built from a list of measured and predicted phases of these elements, in the same method. Most of those were relaxed by a learned potential and then loosely by DFT, which in a few left the potential's cell as it was.", "In our tests the cohesive energies of 22 transition metals missed by 0.4 eV per atom on average, and a compound carries its elements' errors in proportion.", "The states at the Fermi level are averaged over about 0.1 eV.", "A label such as Pd1 counts that element's sites, in the structure's order.", "Our list of phases has no other structure of this formula, so none was compared.", "r²SCAN can give a metal moments that are too large, or that the real one lacks, and can choose the wrong order."], "caution": "Some of these results are doubtful; see the notes after them.", "structure": {"cell": {"a": 4.384, "c": 10.047}, "sites": [["Sr", "2g", 0, 0.5, 0.2453], ["Ni", "1a", 0, 0, 0], ["Pd", "1c", 0.5, 0.5, 0.5], ["Pd", "1d", 0, 0, 0.5], ["Pd", "2g", 0, 0.5, 0.8816], ["As", "1b", 0.5, 0.5, 0], ["As", "2g", 0, 0.5, 0.6327]], "relaxed_in": "r²SCAN", "before_relaxation": {"source": "a calculated one from the Alexandria database", "space_group": "P-4m2", "cell": {"a": 4.412, "c": 10.152}, "sites": [["Sr", "2g", 0, 0.5, 0.2433], ["Ni", "1a", 0, 0, 0], ["Pd", "1c", 0.5, 0.5, 0.5], ["Pd", "1d", 0, 0, 0.5], ["Pd", "2g", 0, 0.5, 0.8782], ["As", "1b", 0.5, 0.5, 0], ["As", "2g", 0, 0.5, 0.6314]]}}, "values": {"formation_energy_eV_per_atom": -0.702, "energy_above_hull_meV_per_atom": 100, "cohesive_energy_eV_per_atom": 4.03, "band_gap_eV": 0.0, "states_at_fermi_level_per_eV_per_atom": 0.56, "unenhanced_sommerfeld_coefficient_mJ_per_K2_per_mol_of_atoms": 1.31, "density_g_per_cm3": 7.6, "volume_Å3_per_atom": 19.31, "magnetic_order": "antiferromagnetic", "kind_of_order_is_decided_in_this_method": false, "net_moment_μB_per_formula_unit": 0.0, "dimensions_of_bonding": 3, "is_polar": false, "nearest_neighbours_Å": {"Ni–Pd": 2.49, "Pd–As": 2.49, "Sr–Ni": 3.3}, "neighbours": {"Sr": "2 Ni at 3.30 Å, 6 As (2 at 3.30 and 4 at 3.33 Å) and 8 Pd (4 at 3.35 and 4 at 3.37 Å) [SrAs₆ trigonal prism; 1 more As at 3.89 Å]", "Ni": "4 Pd at 2.49 Å and 4 Sr at 3.30 Å", "Pd1 and Pd2": "4 As at 2.57 Å, 4 Pd at 3.10 Å and 4 Sr at 3.37 Å [PdAs₄ tetrahedron, angles 106 to 117°]", "Pd3": "2 Ni at 2.49 Å, 3 As (2 at 2.49 and 1 at 2.50 Å) and 4 Sr at 3.35 Å", "As1": "4 Pd at 2.49 Å and 4 Sr at 3.30 Å [distorted AsPd₄Sr₄ triangular dodecahedron]", "As2": "5 Pd (1 at 2.50 and 4 at 2.57 Å) and 4 Sr at 3.33 Å"}, "lowest_mixture_of_other_formulas": [{"formula": "Sr2Pd4As3", "space_group": "I-4m2", "share_of_atoms": 0.54, "formation_energy_eV_per_atom": -0.89, "structure_is_from": "our own calculations"}, {"formula": "SrPd3As", "space_group": "I4_1md", "share_of_atoms": 0.25, "formation_energy_eV_per_atom": -0.761, "structure_is_by_analogy": true}, {"formula": "SrNi5As3", "space_group": "Cmcm", "share_of_atoms": 0.18, "formation_energy_eV_per_atom": -0.551, "structure_is_from": "the Materials Project"}, {"formula": "SrPdAs", "space_group": "I4_1md", "share_of_atoms": 0.03, "formation_energy_eV_per_atom": -1.082, "structure_is_from": "OQMD"}], "energy_above_that_mixture_meV_per_atom": 100}, "notes_on_the_results": {"notes": ["Through its 6 As, Sr shares faces with 2 Sr, edges with 2 Sr and 9 Pd, and corners with 8 Sr (Sr–As–Sr 124 to 137°) and 10 Pd. Through their 4 As, Pd1 and Pd2 each share edges with 4 Sr and 4 Pd, and corners with 8 Sr and 8 Pd (Pd–As–Pd 117 to 121°). Through its 3 As, Pd3 shares edges with 5 Sr, and corners with 2 Sr and 10 Pd (Pd–As–Pd 103 to 123°). That count leaves out Ni.", "The formation energy is relative to fcc Sr (ferromagnetic in r²SCAN, unlike the real metal; the moments lower that metal by about 8 meV per Sr atom), ferromagnetic fcc Ni, fcc Pd (ferromagnetic in r²SCAN, unlike the real metal; the moments lower that metal by about 10 meV per Pd atom) and black As (not its usual form).", "The magnetic order is undecided, since the lowest states are too close to rank with confidence."]}, "run_times": {"relaxation_and_ground_state": ["The learned potential PET-OMat, first guess at the structure, which DFT may not use (10 atoms): 11 s on 4 vCPUs (AMD EPYC).", "r²SCAN single point, 4 runs (10 atoms): from 25 s (256 k-points, light settings) to 63 s (392 k-points, spin-polarised, light settings) on 4 vCPUs (Intel Xeon), summing to 2.8 min.", "r²SCAN single point, 9 runs (spin-polarised): from 32 s (10 atoms, 512 k-points) to 4.3 min (40 atoms, 98 k-points, light settings) on 16 vCPUs (Intel Xeon), summing to 12 min.", "r²SCAN relaxation (10 atoms, 196 k-points, spin-polarised, 4 steps): 40 s on 16 vCPUs (Intel Xeon).", "r²SCAN single point with band energies (20 atoms, 256 k-points, bands at 77 k-points, spin-polarised): 4.1 min on 16 vCPUs (Intel Xeon).", "Together these used 4.6 vCPU-hours."]}}